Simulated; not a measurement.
{"material": "ErS on ZnSe(110)", "family": "metallic compounds on III–V and II–VI semiconductors", "design": {"semiconductor": "ZnSe", "face": "(110)", "contact": "ErS"}, "name": "ErS on ZnSe(110)", "semiconductor": "ZnSe", "semiconductor_face": "(110)", "contact": "ErS", "contact_structure": "relaxed from COD 1527342", "contact_space_group": "Fm-3m", "spin": "none, so any magnetic order is left out", "terminating_element": null, "segregated_element": null, "method": "Periodic cells of alternating semiconductor and contact, each with two interfaces and its own orientation of the contact, which takes the strain. The learned potential PET-MAD chose each cell's endings and arrangement. Our DFT code then relaxed all but the semiconductor's middle in r²SCAN (PAW, 480 eV). A barrier joins r²SCAN's Fermi level to the bulk's HSE06 band edges through the electrostatic potential in that middle, with spin–orbit coupling in the valence edge. It and the interface energy are means of the cell's two interfaces. The interface energy is against the bulk semiconductor and the strained contact, whose strain energy is the learned potential's, at the chemical potentials given, and against the pure element for any added atoms. A relaxation has settled once its forces are under 0.12 eV/Å and the next step promises under 0.03 eV, or once they are under 0.35 eV/Å and two steps have gained under 0.03 eV.", "check_against_measurements": {"summary": "This method failed its comparison with measurements on such contacts. Against 47 published barriers of cleanly laid contacts on III–V crystals, nearly all pure metals and two on an antimony-covered face, it was 0.30 eV off (root mean square), and 0.19 eV too low on average. The difference between two contacts on one crystal was 0.22 eV off, which is worse than the 0.17 eV of predicting none, though the difference between two semiconductors under one metal did beat that. These compounds, the ordered alloys and interface energies are unchecked. So these values are this method's, and aren't known to be a real contact's.", "properties": {}}, "known_limit": "Where our DFT code holds a lanthanide's 4f shell in the core, it uses pslibrary's PAW files with an added f projector. That projector was set by agreement with VASP, so a repeat in VASP isn't wholly independent.", "notes": ["the 4f electrons of Er are held in the core, as for a trivalent atom", "every interface is clean and at 0 K; the search lets the outer 3 to 4 Å of each crystal mix, which for a reactive metal can take up most or all of the contact, as that may be only 11 Å thick", "the search is short and can miss the lowest arrangement, and the barriers have no image lowering or band bending", "the k-mesh is shifted to leave out the zone's centre, so states at a band's very edge aren't sampled; a negative barrier means that the Fermi level lies in the band, and its size is rough", "VASP supplied the band edges' small steps from the k-mesh to the true extrema, and the spin–orbit shift", "the learned potential was given Y in place of Er", "the comparison with measurements above has no II–VI crystal; in a separate one, electron barriers on ZnS, ZnTe and CdTe were nearly 0.4 eV too low"], "caution": "Some of these results are doubtful; see the notes after them.", "electron_barrier_eV": 0.25, "hole_barrier_eV": 2.04, "hse06_band_gap_eV": 2.29, "interface_energy_J_per_m2": -0.49, "values_are": "means over the cells", "cells_without_a_result": 0, "barrier_standard_error_eV": 0.44, "barrier_standard_error_is": "from the difference between a cell's two interfaces", "chemical_potentials_against_the_elements_eV": {"Zn": -0.85, "Se": -0.85, "Er": -2.24, "S": -2.24}, "cells": [{"contact_face": "(110)", "contact_strains_percent": [4.2, 4.2], "area_angstrom2": 45.4, "formula": "Er16S14Se26Zn22", "electron_barrier_eV": -0.09, "hole_barrier_eV": 2.38, "interface_energy_J_per_m2": -0.57, "rough_electron_barriers_at_the_semiconductors_upper_and_lower_faces_from_the_field_in_its_middle_eV": [0.36, -0.54], "k_mesh": [4, 4, 1], "largest_force_eV_per_angstrom": 0.038, "relaxation_settled": true, "thickest_mixed_layer_angstrom": 0.0, "contact_atoms": 30, "contact_atoms_over_3.6_angstrom_from_the_semiconductors": 24, "structure_from_the_learned_potential": {"lattice_angstrom": [[4.007, 5.667, 0.0], [-4.007, 5.667, 0.0], [-0.001, -0.029, 39.862]], "species": ["Er", "Er", "S", "S", "Er", "S", "S", "Er", "Er", "Se", "Se", "Se", "Se", "Zn", "Zn", "Zn", "Zn", "Se", "Se", "Se", "Se", "Zn", "Zn", "Se", "Se", "Zn", "Zn", "Se", "Se", "Zn", "Zn", "Se", "Se", "Zn", "Zn", "Se", "Se", "Zn", "Zn", "Se", "Se", "Zn", "Zn", "Se", "Se", "Zn", "Zn", "Se", "Se", "Zn", "Zn", "Zn", "Zn", "Se", "Se", "Se", "Se", "Er", "Er", "Er", "S", "S", "S", "S", "Er", "Er", "Er", "Er", "S", "S", "Er", "Er", "S", "S", "Er", "Er", "S", "S"], "cartesian_positions_angstrom": [[0.002, 1.82, -16.109], [0.0, 7.489, -16.111], [-0.016, 4.656, -16.11], [0.016, 10.324, -16.108], [-2.003, 4.659, -14.208], [2.003, 7.55, -14.18], [-2.004, 7.431, -14.171], [0.009, 7.476, -12.317], [-0.012, 1.809, -12.317], [-0.098, 10.288, -12.25], [0.093, 4.621, -12.244], [-2.005, 7.162, -10.13], [2.004, 7.137, -10.128], [0.036, 11.182, -9.969], [-0.034, 5.518, -9.965], [2.004, 8.455, -8.014], [-2.003, 8.471, -8.003], [0.005, 9.872, -7.996], [-0.005, 4.205, -7.994], [-2.004, 7.084, -6.011], [2.004, 7.084, -6.011], [0.0, 0.0, -6.011], [0.0, 5.667, -6.011], [0.0, 9.918, -4.007], [0.0, 4.25, -4.007], [-2.004, 8.501, -4.007], [-2.004, 2.834, -4.007], [-2.004, 7.084, -2.004], [2.004, 7.084, -2.004], [0.0, 0.0, -2.004], [0.0, 5.667, -2.004], [0.0, 9.918, 0.0], [0.0, 4.25, 0.0], [-2.004, 8.501, 0.0], [-2.004, 2.834, 0.0], [-2.004, 7.084, 2.004], [2.004, 7.084, 2.004], [0.0, 0.0, 2.004], [0.0, 5.667, 2.004], [0.0, 9.918, 4.007], [0.0, 4.25, 4.007], [2.004, 2.834, 4.007], [-2.004, 2.834, 4.007], [-2.004, 7.084, 6.011], [2.004, 7.084, 6.011], [0.0, 0.0, 6.011], [0.0, 5.667, 6.011], [0.001, 9.809, 7.941], [0.001, 4.309, 8.059], [2.069, 8.483, 8.017], [-2.065, 8.482, 8.018], [0.002, 11.309, 9.756], [0.003, 5.797, 10.008], [2.06, 7.153, 10.085], [-2.058, 7.153, 10.087], [-0.002, 10.243, 12.163], [-0.002, 4.576, 12.204], [0.0, 1.77, 12.197], [2.027, 4.635, 14.136], [-2.028, 4.634, 14.136], [2.048, 7.462, 14.188], [-2.052, 7.463, 14.191], [-0.003, 4.639, 16.062], [0.001, 10.286, 16.077], [-0.0, 7.461, 16.099], [-0.001, 1.794, 16.168], [2.005, 4.624, 18.011], [-2.006, 4.624, 18.022], [1.984, 7.459, 18.017], [-1.986, 7.459, 18.016], [0.001, 1.789, 19.924], [0.0, 7.459, 19.936], [0.014, 4.625, 19.924], [-0.015, 10.292, 19.926], [2.004, 4.625, 21.849], [-2.004, 4.625, 21.792], [2.006, 7.452, 21.859], [-2.006, 7.468, 21.859]]}, "structure_relaxed_in_r2scan": {"lattice_angstrom": [[4.007, 5.667, 0.0], [-4.007, 5.667, 0.0], [0.003, -0.031, 39.49]], "species": ["Er", "Er", "S", "S", "Er", "S", "S", "Er", "Er", "Se", "Se", "Se", "Se", "Zn", "Zn", "Zn", "Zn", "Se", "Se", "Se", "Se", "Zn", "Zn", "Se", "Se", "Zn", "Zn", "Se", "Se", "Zn", "Zn", "Se", "Se", "Zn", "Zn", "Se", "Se", "Zn", "Zn", "Se", "Se", "Zn", "Zn", "Se", "Se", "Zn", "Zn", "Se", "Se", "Zn", "Zn", "Zn", "Zn", "Se", "Se", "Se", "Se", "Er", "Er", "Er", "S", "S", "S", "S", "Er", "Er", "Er", "Er", "S", "S", "Er", "Er", "S", "S", "Er", "Er", "S", "S"], "cartesian_positions_angstrom": [[0.001, 1.816, -15.991], [-0.004, 7.487, -15.983], [-0.022, 4.653, -15.983], [0.016, 10.318, -15.975], [-2.005, 4.65, -14.172], [2.002, 7.535, -14.116], [-2.004, 7.429, -14.108], [0.008, 7.46, -12.336], [-0.011, 1.793, -12.339], [-0.066, 10.265, -12.204], [0.063, 4.597, -12.204], [-2.005, 7.157, -10.127], [2.003, 7.114, -10.122], [0.044, 11.191, -9.978], [-0.046, 5.523, -9.978], [2.003, 8.441, -8.063], [-2.004, 8.466, -8.047], [0.006, 9.88, -7.988], [-0.007, 4.212, -7.988], [-2.004, 7.084, -6.011], [2.004, 7.084, -6.011], [0.0, 0.0, -6.011], [0.0, 5.667, -6.011], [0.0, 9.918, -4.007], [0.0, 4.25, -4.007], [-2.004, 8.501, -4.007], [-2.004, 2.834, -4.007], [-2.004, 7.084, -2.004], [2.004, 7.084, -2.004], [0.0, 0.0, -2.004], [0.0, 5.667, -2.004], [0.0, 9.918, 0.0], [0.0, 4.25, 0.0], [-2.004, 8.501, 0.0], [-2.004, 2.834, 0.0], [-2.004, 7.084, 2.004], [2.004, 7.084, 2.004], [0.0, 0.0, 2.004], [0.0, 5.667, 2.004], [0.0, 9.918, 4.007], [0.0, 4.25, 4.007], [2.004, 2.834, 4.007], [-2.004, 2.834, 4.007], [-2.004, 7.084, 6.011], [2.004, 7.084, 6.011], [0.0, 0.0, 6.011], [0.0, 5.667, 6.011], [0.001, 9.81, 7.945], [0.0, 4.324, 8.069], [2.077, 8.476, 8.065], [-2.076, 8.476, 8.065], [0.002, 11.264, 9.822], [0.0, 5.802, 10.088], [2.077, 7.138, 10.1], [-2.076, 7.14, 10.1], [0.004, 10.264, 12.179], [-0.002, 4.545, 12.205], [0.0, 1.769, 12.284], [2.019, 4.628, 14.138], [-2.017, 4.628, 14.153], [2.052, 7.453, 14.154], [-2.05, 7.456, 14.153], [0.002, 4.622, 16.005], [-0.001, 10.288, 16.006], [0.0, 7.459, 16.013], [0.001, 1.778, 16.09], [2.012, 4.623, 17.851], [-2.011, 4.621, 17.861], [1.984, 7.459, 17.916], [-1.983, 7.452, 17.917], [-0.001, 1.784, 19.758], [0.001, 7.46, 19.767], [0.02, 4.62, 19.766], [-0.02, 10.29, 19.769], [2.009, 4.621, 21.742], [-2.008, 4.618, 21.652], [2.003, 7.456, 21.634], [-2.002, 7.452, 21.632]]}}, {"contact_face": "(110)", "contact_strains_percent": [4.2, 4.2], "area_angstrom2": 68.1, "formula": "Er20S19Se41Zn33", "electron_barrier_eV": 0.48, "hole_barrier_eV": 1.81, "interface_energy_J_per_m2": -0.56, "rough_electron_barriers_at_the_semiconductors_upper_and_lower_faces_from_the_field_in_its_middle_eV": [-0.67, 1.63], "k_mesh": [4, 4, 1], "largest_force_eV_per_angstrom": 0.059, "relaxation_settled": true, "thickest_mixed_layer_angstrom": 2.6, "contact_atoms": 39, "contact_atoms_over_3.6_angstrom_from_the_semiconductors": 26, "structure_from_the_learned_potential": {"lattice_angstrom": [[4.007, 5.667, 0.0], [-8.015, 5.667, 0.0], [-0.305, 2.824, 40.697]], "species": ["S", "S", "S", "Er", "Er", "S", "Se", "S", "Er", "Er", "S", "Er", "Er", "Se", "Se", "Se", "Se", "Se", "Zn", "Se", "Zn", "Zn", "Zn", "Zn", "Zn", "Se", "Se", "Se", "Se", "Se", "Se", "Zn", "Zn", "Zn", "Se", "Se", "Se", "Zn", "Zn", "Zn", "Se", "Se", "Se", "Zn", "Zn", "Zn", "Se", "Se", "Se", "Zn", "Zn", "Zn", "Se", "Se", "Se", "Zn", "Zn", "Zn", "Se", "Se", "Se", "Zn", "Zn", "Zn", "Se", "Se", "Se", "Zn", "Zn", "Zn", "Se", "Se", "Se", "Zn", "Zn", "Zn", "Zn", "Zn", "Se", "Se", "Zn", "Se", "Se", "Se", "Er", "Er", "Se", "S", "Se", "Er", "Er", "Er", "S", "S", "S", "Er", "Er", "Er", "S", "S", "S", "Er", "Er", "Er", "S", "S", "S", "Er", "Er", "Er", "S", "S", "S"], "cartesian_positions_angstrom": [[-0.002, 1.615, -16.91], [-2.88, 9.268, -16.81], [-1.252, 5.509, -16.718], [-5.387, 8.221, -16.678], [1.316, 6.562, -16.499], [2.096, 4.511, -15.034], [-3.738, 2.888, -14.999], [-4.972, 6.724, -14.513], [-3.338, 10.93, -14.413], [-2.65, 5.263, -14.056], [-0.45, 1.783, -13.542], [1.752, 3.002, -12.678], [1.149, 7.576, -12.42], [-0.206, 5.115, -12.402], [-3.777, 9.725, -12.023], [-3.973, 4.367, -11.89], [-6.024, 7.148, -10.163], [-1.982, 7.266, -10.086], [-3.901, 11.242, -10.06], [2.052, 6.965, -9.878], [-3.884, 5.813, -9.94], [-0.15, 5.774, -9.854], [-5.994, 8.468, -8.071], [-1.996, 8.487, -8.031], [-2.038, 2.864, -7.984], [-0.005, 4.206, -8.011], [-4.018, 4.291, -8.008], [-4.0, 9.903, -8.005], [-2.004, 7.084, -6.011], [-6.011, 7.084, -6.011], [-2.004, 1.417, -6.011], [-4.007, 5.667, -6.011], [-8.014, 5.667, -6.011], [0.0, 5.667, -6.011], [-4.007, 4.25, -4.007], [-4.007, 9.918, -4.007], [0.0, 4.25, -4.007], [-2.004, 8.501, -4.007], [-6.011, 8.501, -4.007], [-2.004, 2.834, -4.007], [-2.004, 7.084, -2.004], [-6.011, 7.084, -2.004], [-2.004, 1.417, -2.004], [-4.007, 5.667, -2.004], [-8.014, 5.667, -2.004], [0.0, 5.667, -2.004], [-4.007, 4.25, 0.0], [-4.007, 9.918, 0.0], [0.0, 4.25, 0.0], [-2.004, 8.501, 0.0], [-6.011, 8.501, 0.0], [-2.004, 2.834, 0.0], [-2.004, 7.084, 2.004], [-6.011, 7.084, 2.004], [-2.004, 1.417, 2.004], [-4.007, 5.667, 2.004], [-8.014, 5.667, 2.004], [0.0, 5.667, 2.004], [-4.007, 4.25, 4.007], [-4.007, 9.918, 4.007], [0.0, 4.25, 4.007], [-2.004, 8.501, 4.007], [-6.011, 8.501, 4.007], [-2.004, 2.834, 4.007], [-2.004, 7.084, 6.011], [-6.011, 7.084, 6.011], [-2.004, 1.417, 6.011], [-4.007, 5.667, 6.011], [-8.014, 5.667, 6.011], [0.0, 5.667, 6.011], [-3.992, 4.136, 7.96], [-4.012, 9.876, 8.004], [0.01, 4.315, 8.077], [-6.053, 8.524, 7.98], [-2.04, 8.458, 8.012], [-1.892, 2.793, 8.006], [-3.94, 5.934, 9.438], [-4.133, 11.16, 10.004], [-5.997, 7.094, 10.124], [2.071, 7.159, 10.072], [0.062, 5.745, 10.078], [-2.062, 7.21, 10.152], [-0.424, 4.621, 12.124], [-4.021, 10.403, 12.377], [-4.092, 7.632, 12.245], [-0.144, 1.898, 12.322], [1.743, 7.585, 14.045], [1.971, 2.366, 13.977], [-3.422, 5.668, 14.102], [1.379, 4.915, 14.074], [-3.036, 3.639, 15.992], [-4.469, 7.273, 16.112], [-1.696, 8.32, 16.316], [1.067, 0.662, 16.509], [-0.364, 4.497, 16.281], [-2.356, 10.128, 18.193], [0.326, 2.589, 18.108], [-0.964, 6.433, 18.102], [3.009, 3.491, 18.147], [1.636, 7.426, 18.084], [-3.656, 5.461, 18.103], [2.323, 5.493, 19.988], [-2.997, 3.564, 20.069], [-4.335, 7.304, 20.14], [-0.334, 4.543, 20.051], [-1.675, 8.28, 20.154], [1.011, 0.687, 20.12], [-1.03, 6.425, 22.07], [-2.315, 10.192, 22.165], [0.336, 2.587, 21.95], [-3.64, 5.405, 22.008], [2.992, 3.615, 21.954], [1.644, 7.344, 22.004]]}, "structure_relaxed_in_r2scan": {"lattice_angstrom": [[4.007, 5.667, 0.0], [-8.015, 5.667, 0.0], [-0.305, 2.843, 40.403]], "species": ["S", "S", "S", "Er", "Er", "S", "Se", "S", "Er", "Er", "S", "Er", "Er", "Se", "Se", "Se", "Se", "Se", "Zn", "Se", "Zn", "Zn", "Zn", "Zn", "Zn", "Se", "Se", "Se", "Se", "Se", "Se", "Zn", "Zn", "Zn", "Se", "Se", "Se", "Zn", "Zn", "Zn", "Se", "Se", "Se", "Zn", "Zn", "Zn", "Se", "Se", "Se", "Zn", "Zn", "Zn", "Se", "Se", "Se", "Zn", "Zn", "Zn", "Se", "Se", "Se", "Zn", "Zn", "Zn", "Se", "Se", "Se", "Zn", "Zn", "Zn", "Se", "Se", "Se", "Zn", "Zn", "Zn", "Zn", "Zn", "Se", "Se", "Zn", "Se", "Se", "Se", "Er", "Er", "Se", "S", "Se", "Er", "Er", "Er", "S", "S", "S", "Er", "Er", "Er", "S", "S", "S", "Er", "Er", "Er", "S", "S", "S", "Er", "Er", "Er", "S", "S", "S"], "cartesian_positions_angstrom": [[-0.019, 1.592, -16.814], [-2.91, 9.244, -16.72], [-1.257, 5.503, -16.651], [-5.403, 8.202, -16.58], [1.299, 6.505, -16.508], [2.096, 4.518, -14.988], [-3.593, 2.839, -14.975], [-4.999, 6.71, -14.451], [-3.384, 10.962, -14.369], [-2.695, 5.227, -14.007], [-0.403, 1.764, -13.413], [1.755, 3.027, -12.658], [1.187, 7.532, -12.406], [-0.192, 5.117, -12.396], [-3.776, 9.709, -12.029], [-3.926, 4.294, -11.861], [-6.024, 7.159, -10.18], [-1.989, 7.261, -10.07], [-3.906, 11.245, -10.093], [2.043, 6.962, -9.87], [-3.895, 5.811, -9.96], [-0.157, 5.757, -9.878], [-5.993, 8.474, -8.096], [-2.002, 8.5, -8.039], [-2.044, 2.871, -8.004], [-0.006, 4.212, -8.006], [-4.022, 4.294, -7.999], [-4.002, 9.915, -8.002], [-2.004, 7.084, -6.011], [-6.011, 7.084, -6.011], [-2.004, 1.417, -6.011], [-4.007, 5.667, -6.011], [-8.014, 5.667, -6.011], [0.0, 5.667, -6.011], [-4.007, 4.25, -4.007], [-4.007, 9.918, -4.007], [0.0, 4.25, -4.007], [-2.004, 8.501, -4.007], [-6.011, 8.501, -4.007], [-2.004, 2.834, -4.007], [-2.004, 7.084, -2.004], [-6.011, 7.084, -2.004], [-2.004, 1.417, -2.004], [-4.007, 5.667, -2.004], [-8.014, 5.667, -2.004], [0.0, 5.667, -2.004], [-4.007, 4.25, 0.0], [-4.007, 9.918, 0.0], [0.0, 4.25, 0.0], [-2.004, 8.501, 0.0], [-6.011, 8.501, 0.0], [-2.004, 2.834, 0.0], [-2.004, 7.084, 2.004], [-6.011, 7.084, 2.004], [-2.004, 1.417, 2.004], [-4.007, 5.667, 2.004], [-8.014, 5.667, 2.004], [0.0, 5.667, 2.004], [-4.007, 4.25, 4.007], [-4.007, 9.918, 4.007], [0.0, 4.25, 4.007], [-2.004, 8.501, 4.007], [-6.011, 8.501, 4.007], [-2.004, 2.834, 4.007], [-2.004, 7.084, 6.011], [-6.011, 7.084, 6.011], [-2.004, 1.417, 6.011], [-4.007, 5.667, 6.011], [-8.014, 5.667, 6.011], [0.0, 5.667, 6.011], [-3.975, 4.137, 7.968], [-3.994, 9.892, 8.021], [0.035, 4.314, 8.078], [-6.028, 8.505, 8.029], [-2.033, 8.443, 8.05], [-1.866, 2.779, 8.04], [-3.932, 5.915, 9.479], [-4.097, 11.151, 10.049], [-5.953, 7.102, 10.164], [2.112, 7.152, 10.097], [0.102, 5.736, 10.116], [-2.045, 7.19, 10.173], [-0.378, 4.554, 12.113], [-3.96, 10.416, 12.382], [-4.06, 7.65, 12.303], [-0.161, 1.867, 12.451], [1.707, 7.57, 14.042], [2.002, 2.44, 13.968], [-3.497, 5.651, 14.056], [1.274, 4.934, 14.16], [-3.114, 3.631, 15.993], [-4.496, 7.23, 16.11], [-1.726, 8.316, 16.233], [1.029, 0.644, 16.405], [-0.433, 4.49, 16.214], [-2.364, 10.128, 18.091], [0.302, 2.564, 18.001], [-1.012, 6.437, 18.016], [2.979, 3.482, 18.04], [1.606, 7.424, 17.973], [-3.683, 5.458, 18.018], [2.314, 5.488, 19.836], [-3.037, 3.558, 19.919], [-4.36, 7.307, 20.009], [-0.353, 4.537, 19.92], [-1.698, 8.273, 20.024], [0.986, 0.689, 19.986], [-1.07, 6.428, 21.926], [-2.361, 10.191, 21.99], [0.315, 2.59, 21.79], [-3.663, 5.393, 21.82], [2.962, 3.634, 21.783], [1.619, 7.323, 21.819]]}}, {"contact_face": "(100)", "contact_strains_percent": [4.2, -1.8], "area_angstrom2": 90.8, "formula": "Er30S30Se54Zn47", "electron_barrier_eV": 0.35, "hole_barrier_eV": 1.94, "interface_energy_J_per_m2": -0.35, "rough_electron_barriers_at_the_semiconductors_upper_and_lower_faces_from_the_field_in_its_middle_eV": [-0.14, 0.83], "k_mesh": [4, 2, 1], "largest_force_eV_per_angstrom": 0.105, "relaxation_settled": true, "thickest_mixed_layer_angstrom": 0.0, "contact_atoms": 60, "contact_atoms_over_3.6_angstrom_from_the_semiconductors": 36, "structure_from_the_learned_potential": {"lattice_angstrom": [[8.015, 0.0, 0.0], [0.0, 11.334, 0.0], [-3.951, -1.889, 41.216]], "species": ["S", "S", "Er", "Er", "S", "S", "Er", "Er", "S", "Er", "Er", "S", "S", "S", "S", "S", "S", "S", "Er", "Er", "Er", "Er", "Er", "Er", "Se", "Se", "Se", "Se", "Se", "Zn", "Se", "Se", "Se", "Se", "Zn", "Zn", "Zn", "Zn", "Zn", "Zn", "Zn", "Se", "Zn", "Se", "Se", "Se", "Se", "Se", "Se", "Se", "Zn", "Zn", "Zn", "Zn", "Se", "Se", "Se", "Se", "Zn", "Zn", "Zn", "Zn", "Se", "Se", "Se", "Se", "Zn", "Zn", "Zn", "Zn", "Se", "Se", "Se", "Se", "Zn", "Zn", "Zn", "Zn", "Se", "Se", "Se", "Se", "Zn", "Zn", "Zn", "Zn", "Se", "Se", "Se", "Se", "Zn", "Zn", "Zn", "Zn", "Se", "Se", "Se", "Se", "Zn", "Zn", "Zn", "Zn", "Se", "Se", "Se", "Zn", "Zn", "Zn", "Zn", "Se", "Zn", "Se", "Se", "Zn", "Zn", "Zn", "Se", "Se", "Zn", "Zn", "Se", "Se", "Se", "Se", "Se", "Er", "Er", "Er", "Er", "Er", "Er", "S", "S", "S", "S", "S", "S", "S", "S", "S", "Er", "Er", "S", "Er", "Er", "Er", "Er", "S", "S", "Er", "Er", "Er", "Er", "Er", "Er", "S", "S", "S", "S", "S", "S"], "cartesian_positions_angstrom": [[3.95, 7.986, -17.868], [7.959, 7.965, -17.844], [5.942, 2.289, -17.857], [1.956, 2.288, -17.859], [7.954, 0.423, -17.756], [3.946, 0.383, -17.765], [1.926, 9.843, -17.847], [5.972, 9.842, -17.836], [3.95, 4.198, -17.711], [5.947, 6.112, -17.781], [1.96, 6.112, -17.772], [7.959, 4.198, -17.638], [5.803, 2.21, -15.14], [2.064, 2.227, -15.136], [1.842, 9.885, -15.14], [5.862, 6.147, -15.096], [6.025, 9.884, -15.132], [2.075, 6.14, -15.072], [3.966, 4.273, -14.748], [7.971, 4.4, -14.635], [3.924, 11.457, -14.639], [7.938, 0.424, -14.371], [6.055, 8.1, -12.891], [1.853, 8.146, -12.89], [0.041, 2.584, -12.578], [7.983, 6.101, -12.446], [3.966, 9.96, -12.195], [7.948, 10.023, -12.105], [4.086, 4.33, -12.024], [5.94, 2.914, -11.617], [2.056, 1.43, -10.146], [2.099, 7.243, -10.059], [5.914, 7.254, -10.041], [5.962, 1.282, -9.878], [8.012, 5.981, -9.902], [0.111, 11.4, -9.905], [4.014, 5.716, -9.924], [3.889, 11.289, -9.922], [2.007, 2.736, -8.111], [6.014, 2.865, -7.987], [2.021, 8.52, -7.98], [0.016, 4.281, -8.115], [5.998, 8.53, -7.978], [3.988, 4.238, -8.01], [0.004, 9.895, -7.996], [4.005, 9.901, -7.963], [6.011, 7.084, -6.011], [6.011, 1.417, -6.011], [2.004, 7.084, -6.011], [2.004, 1.417, -6.011], [0.0, 0.0, -6.011], [0.0, 5.667, -6.011], [4.007, 0.0, -6.011], [4.007, 5.667, -6.011], [0.0, 9.918, -4.007], [0.0, 4.25, -4.007], [4.007, 9.918, -4.007], [4.007, 4.25, -4.007], [2.004, 2.834, -4.007], [2.004, 8.501, -4.007], [6.011, 2.834, -4.007], [6.011, 8.501, -4.007], [2.004, 1.417, -2.004], [2.004, 7.084, -2.004], [6.011, 1.417, -2.004], [6.011, 7.084, -2.004], [4.007, 5.667, -2.004], [4.007, 0.0, -2.004], [0.0, 5.667, -2.004], [0.0, 0.0, -2.004], [4.007, 4.25, 0.0], [4.007, 9.918, 0.0], [0.0, 4.25, 0.0], [0.0, 9.918, 0.0], [6.011, 8.501, 0.0], [6.011, 2.834, 0.0], [2.004, 8.501, 0.0], [2.004, 2.834, 0.0], [6.011, 7.084, 2.004], [6.011, 1.417, 2.004], [2.004, 7.084, 2.004], [2.004, 1.417, 2.004], [0.0, 0.0, 2.004], [0.0, 5.667, 2.004], [4.007, 0.0, 2.004], [4.007, 5.667, 2.004], [0.0, 9.918, 4.007], [0.0, 4.25, 4.007], [4.007, 9.918, 4.007], [4.007, 4.25, 4.007], [2.004, 2.834, 4.007], [2.004, 8.501, 4.007], [6.011, 2.834, 4.007], [6.011, 8.501, 4.007], [2.004, 1.417, 6.011], [2.004, 7.084, 6.011], [6.011, 1.417, 6.011], [6.011, 7.084, 6.011], [4.007, 5.667, 6.011], [4.007, 0.0, 6.011], [0.0, 5.667, 6.011], [0.0, 0.0, 6.011], [4.008, 4.224, 7.984], [8.014, 4.208, 8.013], [4.008, 9.921, 8.047], [6.025, 8.529, 7.951], [1.994, 8.528, 7.952], [5.991, 2.829, 7.983], [2.025, 2.83, 7.983], [8.015, 9.97, 8.16], [4.012, 11.475, 9.892], [2.065, 6.918, 9.852], [5.951, 6.922, 9.855], [8.015, 5.571, 10.01], [0.004, 0.327, 9.984], [4.011, 5.421, 10.072], [5.927, 1.603, 10.109], [2.095, 1.603, 10.109], [2.102, 8.506, 11.579], [5.91, 8.505, 11.588], [4.005, 9.894, 12.074], [8.014, 4.415, 12.217], [4.005, 4.316, 12.302], [8.012, 0.423, 12.515], [-0.001, 8.278, 12.695], [1.889, 2.476, 13.001], [6.124, 2.481, 13.005], [8.009, 6.04, 14.637], [8.006, 10.14, 14.825], [4.003, 5.785, 14.898], [3.999, 9.92, 15.032], [5.871, 0.498, 15.128], [2.128, 0.496, 15.131], [5.89, 7.9, 15.133], [2.114, 7.898, 15.136], [6.103, 4.159, 15.21], [1.906, 4.158, 15.208], [8.01, 9.883, 17.702], [4.004, 6.051, 17.732], [8.011, 6.095, 17.693], [5.99, 0.451, 17.885], [2.017, 0.45, 17.887], [4.004, 9.872, 17.792], [5.998, 7.968, 17.899], [6.03, 4.176, 17.93], [1.979, 4.176, 17.926], [2.011, 7.969, 17.903], [8.01, 2.298, 17.879], [4.004, 2.329, 17.915], [4.008, 9.859, 20.6], [4.008, 6.096, 20.556], [4.009, 2.296, 20.708], [-0.0, 9.857, 20.57], [-0.0, 6.099, 20.538], [0.0, 2.295, 20.669], [2.002, 0.415, 20.632], [2.001, 7.977, 20.63], [2.001, 4.196, 20.67], [6.01, 0.415, 20.631], [6.011, 7.977, 20.625], [6.011, 4.196, 20.676]]}, "structure_relaxed_in_r2scan": {"lattice_angstrom": [[8.015, 0.0, 0.0], [0.0, 11.334, 0.0], [-3.951, -1.878, 41.023]], "species": ["S", "S", "Er", "Er", "S", "S", "Er", "Er", "S", "Er", "Er", "S", "S", "S", "S", "S", "S", "S", "Er", "Er", "Er", "Er", "Er", "Er", "Se", "Se", "Se", "Se", "Se", "Zn", "Se", "Se", "Se", "Se", "Zn", "Zn", "Zn", "Zn", "Zn", "Zn", "Zn", "Se", "Zn", "Se", "Se", "Se", "Se", "Se", "Se", "Se", "Zn", "Zn", "Zn", "Zn", "Se", "Se", "Se", "Se", "Zn", "Zn", "Zn", "Zn", "Se", "Se", "Se", "Se", "Zn", "Zn", "Zn", "Zn", "Se", "Se", "Se", "Se", "Zn", "Zn", "Zn", "Zn", "Se", "Se", "Se", "Se", "Zn", "Zn", "Zn", "Zn", "Se", "Se", "Se", "Se", "Zn", "Zn", "Zn", "Zn", "Se", "Se", "Se", "Se", "Zn", "Zn", "Zn", "Zn", "Se", "Se", "Se", "Zn", "Zn", "Zn", "Zn", "Se", "Zn", "Se", "Se", "Zn", "Zn", "Zn", "Se", "Se", "Zn", "Zn", "Se", "Se", "Se", "Se", "Se", "Er", "Er", "Er", "Er", "Er", "Er", "S", "S", "S", "S", "S", "S", "S", "S", "S", "Er", "Er", "S", "Er", "Er", "Er", "Er", "S", "S", "Er", "Er", "Er", "Er", "Er", "Er", "S", "S", "S", "S", "S", "S"], "cartesian_positions_angstrom": [[3.953, 7.979, -17.809], [7.962, 7.953, -17.797], [5.938, 2.271, -17.776], [1.963, 2.272, -17.768], [7.958, 0.41, -17.687], [3.95, 0.367, -17.694], [1.928, 9.822, -17.793], [5.976, 9.822, -17.786], [3.954, 4.19, -17.668], [5.946, 6.12, -17.707], [1.967, 6.118, -17.697], [7.962, 4.19, -17.574], [5.811, 2.195, -15.099], [2.086, 2.209, -15.087], [1.838, 9.876, -15.117], [5.868, 6.11, -15.054], [6.056, 9.87, -15.109], [2.089, 6.109, -15.029], [3.975, 4.245, -14.777], [7.983, 4.398, -14.635], [3.946, 11.435, -14.777], [7.953, 0.424, -14.418], [6.072, 8.131, -12.905], [1.837, 8.178, -12.909], [0.045, 2.569, -12.609], [7.983, 6.129, -12.482], [3.963, 9.953, -12.232], [7.952, 10.036, -12.125], [4.077, 4.284, -12.05], [5.943, 2.892, -11.671], [2.028, 1.428, -10.097], [2.106, 7.25, -10.074], [5.908, 7.261, -10.05], [5.941, 1.276, -9.878], [8.014, 6.01, -9.944], [0.081, 11.397, -9.931], [4.013, 5.704, -9.99], [3.871, 11.273, -9.975], [2.0, 2.762, -8.106], [6.008, 2.87, -8.009], [2.026, 8.52, -8.004], [0.009, 4.3, -8.123], [5.988, 8.534, -7.998], [3.986, 4.253, -8.016], [0.002, 9.892, -7.99], [4.002, 9.912, -7.959], [6.011, 7.084, -6.011], [6.011, 1.417, -6.011], [2.004, 7.084, -6.011], [2.004, 1.417, -6.011], [0.0, 0.0, -6.011], [0.0, 5.667, -6.011], [4.007, 0.0, -6.011], [4.007, 5.667, -6.011], [0.0, 9.918, -4.007], [0.0, 4.25, -4.007], [4.007, 9.918, -4.007], [4.007, 4.25, -4.007], [2.004, 2.834, -4.007], [2.004, 8.501, -4.007], [6.011, 2.834, -4.007], [6.011, 8.501, -4.007], [2.004, 1.417, -2.004], [2.004, 7.084, -2.004], [6.011, 1.417, -2.004], [6.011, 7.084, -2.004], [4.007, 5.667, -2.004], [4.007, 0.0, -2.004], [0.0, 5.667, -2.004], [0.0, 0.0, -2.004], [4.007, 4.25, 0.0], [4.007, 9.918, 0.0], [0.0, 4.25, 0.0], [0.0, 9.918, 0.0], [6.011, 8.501, 0.0], [6.011, 2.834, 0.0], [2.004, 8.501, 0.0], [2.004, 2.834, 0.0], [6.011, 7.084, 2.004], [6.011, 1.417, 2.004], [2.004, 7.084, 2.004], [2.004, 1.417, 2.004], [0.0, 0.0, 2.004], [0.0, 5.667, 2.004], [4.007, 0.0, 2.004], [4.007, 5.667, 2.004], [0.0, 9.918, 4.007], [0.0, 4.25, 4.007], [4.007, 9.918, 4.007], [4.007, 4.25, 4.007], [2.004, 2.834, 4.007], [2.004, 8.501, 4.007], [6.011, 2.834, 4.007], [6.011, 8.501, 4.007], [2.004, 1.417, 6.011], [2.004, 7.084, 6.011], [6.011, 1.417, 6.011], [6.011, 7.084, 6.011], [4.007, 5.667, 6.011], [4.007, 0.0, 6.011], [0.0, 5.667, 6.011], [0.0, 0.0, 6.011], [4.007, 4.235, 7.982], [8.014, 4.212, 8.009], [4.007, 9.93, 8.047], [6.027, 8.527, 7.982], [1.987, 8.527, 7.982], [5.987, 2.828, 8.016], [2.027, 2.828, 8.016], [8.014, 9.987, 8.167], [4.007, 11.462, 9.954], [2.056, 6.913, 9.861], [5.957, 6.913, 9.86], [8.014, 5.555, 10.064], [-0.001, 0.359, 10.044], [4.007, 5.415, 10.119], [5.916, 1.607, 10.12], [2.098, 1.606, 10.121], [2.104, 8.489, 11.623], [5.906, 8.488, 11.624], [4.005, 9.879, 12.1], [8.013, 4.41, 12.24], [4.006, 4.332, 12.328], [8.013, 0.446, 12.562], [-0.002, 8.293, 12.725], [1.894, 2.489, 13.058], [6.118, 2.49, 13.06], [8.012, 6.049, 14.678], [8.011, 10.132, 14.848], [4.005, 5.835, 14.941], [4.005, 9.919, 15.083], [5.888, 0.474, 15.132], [2.121, 0.473, 15.131], [5.895, 7.911, 15.113], [2.116, 7.91, 15.114], [6.093, 4.188, 15.199], [1.917, 4.187, 15.198], [8.012, 9.879, 17.672], [4.005, 6.044, 17.708], [8.012, 6.092, 17.646], [5.98, 0.453, 17.846], [2.03, 0.454, 17.844], [4.004, 9.869, 17.771], [5.985, 7.967, 17.841], [6.03, 4.16, 17.875], [1.98, 4.16, 17.872], [2.025, 7.966, 17.841], [8.012, 2.29, 17.844], [4.005, 2.33, 17.872], [4.008, 9.865, 20.513], [4.007, 6.094, 20.485], [4.007, 2.29, 20.602], [-0.001, 9.85, 20.508], [-0.001, 6.113, 20.472], [-0.0, 2.285, 20.568], [2.001, 0.414, 20.562], [2.01, 7.976, 20.536], [1.997, 4.192, 20.59], [6.013, 0.415, 20.567], [6.004, 7.976, 20.533], [6.017, 4.193, 20.595]]}}], "notes_on_the_results": {"notes": ["in cells 1, 2 and 3 the two interfaces together are rich in the semiconductor's anions, as the search could choose among a face's endings and add atoms; a real contact with fewer to draw on could have another barrier", "the chemical potentials given are in the middle of the range that the two crystals allow; the search could add or remove atoms at those, as if from a reservoir, and the interface energy includes what that gained; had the two crystals been their only source, with pure elements left over, the same cells would give about 0.5 J/m², or less if those elements reacted in turn", "at electron barriers under 0.22 eV the Fermi level is inside r²SCAN's own conduction band, whose electrons may hold the barrier up", "in 1 of its 3 cells the two crystals have mixed, so the interface isn't abrupt: the barrier there is that of the mixed layer found, and not of the contact's own crystal and face, and the interface energy includes the heat of that reaction, as far as this thin cell and short search let it go", "the calculated gap is 0.2 to 0.4 eV narrower than the measured one"]}, "run_times": ["structure search with the learned potential PET-MAD, 5 runs (78 to 169 atoms): 293 to 649 s each on 16 vCPUs (AMD EPYC).", "r²SCAN relaxation in our DFT code, 3 runs (78 to 161 atoms): 75 to 279 s each on 16 vCPUs (AMD EPYC, Intel Xeon).", "r²SCAN single point in our DFT code (78 atoms): 225 s on 16 vCPUs (AMD EPYC).", "r²SCAN single point in our DFT code (113 atoms): 174 s on 16 vCPUs (AMD EPYC).", "r²SCAN single point in our DFT code (161 atoms): 100 s on 60 vCPUs (AMD EPYC)."]}